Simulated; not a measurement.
{"formula": "La2MnTiO6", "space_group": "P2_1/c", "property": "electric field gradients and quadrupole couplings", "method": {"name": "r²SCAN+U (U = 1.7 eV on Mn and 1.4 eV on Ti)", "program": "dft", "known_error": "In our tests on 74 crystals, none a known magnet or with a U, 83 quadrupole couplings lay typically 10% from the measured ones, but small ones can be far off, and in four salts with nearly degenerate d orbitals Fe's Mössbauer splittings were mostly 1.6 to 3 times too large."}, "notes": ["The gradients are for atoms at rest. Vzz is the tensor's principal value of largest size. A coupling is the size of eQVzz/h, for the isotope's tabulated quadrupole moment Q (Stone, IAEA, INDC(NDS)-0833, 2021). A site's number counts its element's sites in the structure's order.", "The gradients are those of the magnetic state, whose order, uneven filling of the orbitals or slight distortion can give a site a gradient or an asymmetry that the structure's symmetry forbids. Where it makes a site's atoms differ, the largest is given. An NQR line leaves out the hyperfine field of that order, which would split it.", "The remaining notes are on the crystal's structure and ground state.", "In our tests on oxides of divalent Mn or Ni, the gap in r²SCAN with a U was mostly too narrow, by up to 1.8 eV.", "r²SCAN+U can choose the wrong magnetic order, or give one to a crystal that really has none."], "caution": "Some of these results are doubtful; see the notes after them.", "structure": {"cell": {"a": 5.606, "b": 5.723, "c": 9.736, "beta": 125.04}, "sites": [["La", "4e", 0.259, 0.0447, 0.7492], ["Mn", "2a", 0, 0, 0], ["Ti", "2d", 0.5, 0, 0.5], ["O", "4e", 0.1718, 0.0281, 0.2621], ["O", "4e", 0.2644, 0.6944, 0.0457], ["O", "4e", 0.3576, 0.2181, 0.0502]], "relaxed_in": "r²SCAN+U (U = 1.7 eV on Mn and 1.4 eV on Ti)", "starting_structure": "a calculated one from the Materials Project"}, "values": {"sites": {"La": {"Vzz_1e21_V_per_m2": -11.7, "asymmetry": 0.18, "isotope": "139La", "quadrupole_coupling_size_MHz": 58.2, "highest_NQR_line_MHz": 12.4}, "Mn": {"Vzz_1e21_V_per_m2": 0.43, "asymmetry": 0.85, "Vzz_axis": "at 71° to its shortest bond (to O)", "isotope": "55Mn", "quadrupole_coupling_size_MHz": 3.4, "highest_NQR_line_MHz": 0.922}, "Ti": {"Vzz_1e21_V_per_m2": -0.8, "asymmetry": 0.85, "isotope": "49Ti", "quadrupole_coupling_size_MHz": 4.78, "highest_NQR_line_MHz": 0.946}, "O1": {"Vzz_1e21_V_per_m2": 1.57, "asymmetry": 0.64, "isotope": "17O", "quadrupole_coupling_size_MHz": 0.971, "highest_NQR_line_MHz": 0.273}, "O2": {"Vzz_1e21_V_per_m2": -1.8, "asymmetry": 0.4, "isotope": "17O", "quadrupole_coupling_size_MHz": 1.11, "highest_NQR_line_MHz": 0.324}, "O3": {"Vzz_1e21_V_per_m2": -1.98, "asymmetry": 0.52, "isotope": "17O", "quadrupole_coupling_size_MHz": 1.22, "highest_NQR_line_MHz": 0.351}}}, "ground_state": {"method": "r²SCAN+U", "program": "dft", "energy_above_hull_meV_per_atom": 0, "magnetic_order": "antiferromagnetic"}, "notes_on_the_results": {"notes": ["By Löwdin's projections, Mn's d orbitals hold 5.23 electrons, and dxy + dx²−y² − (dxz + dyz)/2 − dz² is 0.00, with z along the axis of Vzz. These counts move charge from anions to cations, so they compare only between sites with like neighbours, and to about 0.03 electron. A positive imbalance makes Vzz more positive, but uneven p orbitals, which aren't counted, often outweigh it.", "Where the asymmetry is near 1, Vzz's sign and axis say little."]}, "run_times": {"this_property": ["r²SCAN+U single point with electric field gradients (40 atoms, 80 k-points, spin-polarised): 43 s on 16 vCPUs (AMD EPYC).", "r²SCAN+U single point (40 atoms, 80 k-points, spin-polarised): 58 s on 16 vCPUs (AMD EPYC).", "Together these used 27 vCPU-minutes."]}}